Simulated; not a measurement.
{"formula": "SrBiGaO4", "space_group": "Cmcm", "property": "band gap under pressure", "method": {"name": "r²SCAN, from cells of slightly less and more volume with the shape and atoms relaxed, at 0 K", "program": "dft", "known_error": "In our tests of r²SCAN on nine mostly stiff crystals without moments, the gap's dE/d ln V was on average 1.0 eV from the measured one and its dE/dP 7 meV per GPa, though a soft crystal's error per GPa can be many times that."}, "notes": ["The slopes leave out spin–orbit coupling, which can change them.", "The remaining notes are on the crystal's structure and ground state.", "With spin–orbit coupling a gap in r²SCAN is usually too narrow, so it needn't be nearer the real one than the gap without."], "caution": "Some of these results are doubtful; see the notes after them.", "values": {"gap_slope_with_pressure_meV_per_GPa": -8.2, "gap_slope_with_log_volume_eV": 0.62, "least_direct_gap_slope_with_log_volume_eV": 0.95, "hydrostatic_bulk_modulus_GPa": 76.1}, "structure": {"cell": {"a": 6.179, "b": 9.577, "c": 7.538}, "sites": [["Sr", "4a", 0, 0, 0], ["Bi", "4c", 0, 0.3252, 0.25], ["Ga", "4c", 0, 0.6396, 0.25], ["O", "8f", 0, 0.2622, 0.5464], ["O", "8g", 0.2205, 0.4983, 0.25]], "relaxed_in": "r²SCAN", "starting_structure": "a calculated one from the Alexandria database"}, "ground_state": {"method": "r²SCAN", "program": "dft", "energy_above_hull_meV_per_atom": 106, "band_gap_eV": 2.31, "band_gap_with_spin_orbit_eV": 1.95, "magnetic_order": "none"}, "notes_on_the_results": {"notes": ["With 2% less and more volume (steps of 0.02 in ln V), and the shape and atoms relaxed, the pressure changes by +1.58 and −1.47 GPa, which is a bulk modulus of 76.1 GPa. Each 1% of volume changes a by 0.58%, b by 0.35% and c by 0.06%.", "The r²SCAN gap changes by −10 meV when squeezed and by +15 meV when stretched, so dE/d ln V is 0.62 eV and dE/dP is −8.2 meV per GPa.", "The least direct gap changes by −18 meV when squeezed and by +20 meV when stretched, so its dE/d ln V is 0.95 eV and its dE/dP is −12.5 meV per GPa.", "A slope of under 1 eV in the volume is within the method's error, so even its sign is unsure.", "The remaining notes are on the crystal's structure and ground state.", "Without spin–orbit coupling, a wide gap in r²SCAN of an oxide of Bi is typically within about 10% of the measured edge of absorption."]}, "run_times": {"this_property": ["r²SCAN relaxation in a fixed cell, 6 runs (14 atoms, 180 k-points): from 10 s (2 steps) to 17 s (6 steps) on 16 vCPUs (AMD EPYC), summing to 85 s.", "r²SCAN single point with band energies, 3 runs (14 atoms, 48 k-points, bands at 41 k-points): 14 to 16 s each on 4 vCPUs (AMD EPYC), summing to 46 s.", "Together these used 26 vCPU-minutes."]}}